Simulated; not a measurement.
{"material": "amorphous Ge₀.₇Al₀.₃O₁.₈₅ on GaN", "family": "amorphous insulators on GaN and silicon carbide", "design": {"channel": "GaN", "host": "Ge", "guest": "Al", "share": 0.3, "nitrogen": 0}, "what": "one cell of amorphous Ge₀.₇Al₀.₃O₁.₈₅", "formula": "Al12Ge28O74", "method": "Quenched from the melt with the learned potential PET-MAD, which also gave the vibrations, and relaxed with its cell in r²SCAN (our DFT code). The gap with vibrations is from one snapshot, so its difference from the gap at rest is noisy. A gap is at Γ. It passes over one filled level for every 20 anions, and up to as many empty ones that are spread over fewer than ten atoms. The optical permittivity is from r²SCAN in VASP.", "check_against_measurements": {"summary": "Barriers for holes were compared with 18 photoemission values from three groups, mostly of simple oxides on GaN. A change of insulator within one group's values was 0.63 eV off, against 1.03 eV for predicting no change, but among the metal oxides alone it was hardly better than predicting no change. Barriers for electrons failed the same check (1.6 eV off, no better than no change), and oxynitrides, the interface's own dipole and the other properties are unchecked.", "properties": {"barrier for holes": {"bar": "missed, with an error in a change of 0.63 eV, where 0.5 was allowed and predicting no change gives 1.03", "least_change_taken_as_resolved": "0.65 eV"}}, "failed": {"barrier for electrons": "an error in a change of 1.63 eV, against a bar of 0.50 and 1.60 for predicting no change"}}, "known_limit": "Against 12 measured cases on GaN and SiC, ten of this method's conduction edges were within about 0.8 eV, as often high as low. MgO's was about 3 eV too low, and that of an oxide of Al and Ti 1.5 eV too high. So a change in the barrier for electrons between insulators was no better than predicting none.", "caveats": ["By our own rule, a cell is partly crystallised if its cations' strongest Bragg peak is over half a perfect crystal's. Glassy ones have 0.15 to 0.4 of it, and some lie between.", "The hybrid's gaps of these glasses can miss those of real films by about 2 eV either way. Silica's is 9.9 eV against a measured 8.9 (Afanas'ev and Stesmans, 2000), and MgO's barriers on GaN are 2.3 eV for holes and 0.1 for electrons, against a measured 1.2 and 2.8 (Supardan and colleagues, 2019)."], "quench_ps": 14.4, "partly_crystallised": false, "density_g_cm3": 3.501, "optical_permittivity_zz": 2.638, "gap_ev": {"r2scan": 3.28, "hse06": 4.465, "dielectric_dependent_pbe0": 6.586, "dielectric_dependent_pbe0_with_vibrations": 6.141}, "cations": {"Al": {"anions_around": 4.25, "median_bond_angstrom": 1.798}, "Ge": {"anions_around": 4.071, "median_bond_angstrom": 1.752}}, "largest_force_left_ev_angstrom": 0.045, "structure_from_learned_potential": {"lattice_angstrom": [[11.924, 0.0, 0.0], [0.0, 11.924, 0.0], [0.0, 0.0, 11.924]], "sites_fractional": [["Ge", 0.7002, 0.2656, 0.6691], ["Al", 0.0954, 0.9682, 0.0785], ["Al", 0.2172, 0.8999, 0.4199], ["Al", 0.7248, 0.9962, 0.0297], ["Ge", 0.7954, 0.8375, 0.5409], ["O", 0.4662, 0.6528, 0.5825], ["O", 0.7422, 0.8711, 0.0997], ["O", 0.9304, 0.0381, 0.2682], ["Ge", 0.4817, 0.8832, 0.8304], ["O", 0.0808, 0.2371, 0.3979], ["O", 0.7896, 0.0228, 0.8879], ["O", 0.915, 0.7482, 0.5358], ["Ge", 0.9477, 0.6459, 0.4416], ["O", 0.3893, 0.9583, 0.9238], ["O", 0.7462, 0.3336, 0.7902], ["O", 0.3228, 0.9018, 0.3175], ["O", 0.2367, 0.9944, 0.7216], ["O", 0.0525, 0.8265, 0.1316], ["O", 0.4549, 0.4061, 0.5113], ["Al", 0.5463, 0.1296, 0.3606], ["O", 0.0719, 0.1861, 0.635], ["Ge", 0.4643, 0.8776, 0.2927], ["Al", 0.7342, 0.4905, 0.5251], ["Ge", 0.7391, 0.7278, 0.1117], ["O", 0.9844, 0.6709, 0.3033], ["O", 0.2637, 0.5136, 0.9282], ["Ge", 0.8882, 0.5074, 0.7327], ["O", 0.7364, 0.1288, 0.6675], ["O", 0.2825, 0.5645, 0.491], ["Al", 0.089, 0.1323, 0.5015], ["O", 0.0064, 0.0107, 0.7926], ["Ge", 0.5613, 0.6892, 0.4752], ["Ge", 0.1597, 0.486, 0.486], ["O", 0.0386, 0.317, 0.1689], ["O", 0.5558, 0.2955, 0.6877], ["O", 0.756, 0.104, 0.122], ["O", 0.2767, 0.4869, 0.1479], ["Ge", 0.7818, 0.5415, 0.2764], ["O", 0.94, 0.2177, 0.8596], ["Ge", 0.104, 0.7359, 0.2441], ["O", 0.1613, 0.9301, 0.9538], ["Ge", 0.2941, 0.11, 0.2233], ["O", 0.8213, 0.8948, 0.4055], ["Ge", 0.8072, 0.1166, 0.2524], ["Ge", 0.2361, 0.4811, 0.7913], ["O", 0.2295, 0.6775, 0.3029], ["O", 0.1152, 0.8156, 0.7349], ["O", 0.35, 0.6897, 0.0606], ["O", 0.3632, 0.4698, 0.7137], ["Ge", 0.2899, 0.5407, 0.2816], ["Ge", 0.1287, 0.2999, 0.2776], ["O", 0.583, 0.9603, 0.762], ["O", 0.1124, 0.6307, 0.1191], ["O", 0.0454, 0.5671, 0.5119], ["O", 0.1779, 0.443, 0.3414], ["O", 0.7972, 0.9085, 0.6632], ["Ge", 0.9323, 0.0755, 0.899], ["O", 0.8226, 0.3183, 0.0364], ["O", 0.3889, 0.8145, 0.7367], ["O", 0.941, 0.6434, 0.7312], ["O", 0.9764, 0.0427, 0.0331], ["O", 0.1786, 0.0315, 0.1839], ["O", 0.5573, 0.2865, 0.3473], ["O", 0.5049, 0.7491, 0.3549], ["O", 0.0857, 0.862, 0.3505], ["O", 0.4272, 0.5183, 0.3167], ["O", 0.5533, 0.9865, 0.3211], ["O", 0.2114, 0.0479, 0.4656], ["Ge", 0.1337, 0.9412, 0.8127], ["Ge", 0.3914, 0.5282, 0.583], ["Ge", 0.355, 0.0915, 0.4987], ["O", 0.1567, 0.3574, 0.7974], ["O", 0.2334, 0.8189, 0.5387], ["O", 0.7503, 0.6807, 0.2575], ["O", 0.4018, 0.9666, 0.5567], ["O", 0.8836, 0.4851, 0.1965], ["O", 0.0796, 0.6836, 0.9206], ["Al", 0.5333, 0.4352, 0.369], ["Ge", 0.0816, 0.3214, 0.6755], ["Ge", 0.3064, 0.8887, 0.6431], ["Ge", 0.8505, 0.3283, 0.8968], ["O", 0.3826, 0.123, 0.3508], ["O", 0.4058, 0.0964, 0.1302], ["O", 0.4727, 0.8629, 0.1384], ["O", 0.1675, 0.5876, 0.7187], ["O", 0.9025, 0.4647, 0.8725], ["O", 0.5884, 0.0264, 0.9973], ["O", 0.6095, 0.6633, 0.0908], ["O", 0.6111, 0.5474, 0.4581], ["O", 0.764, 0.5266, 0.6593], ["O", 0.6723, 0.7582, 0.5344], ["Ge", 0.9565, 0.9483, 0.3814], ["Al", 0.7201, 0.0028, 0.7446], ["Al", 0.4895, 0.7333, 0.0458], ["Ge", 0.4608, 0.9902, 0.0467], ["O", 0.178, 0.3787, 0.5762], ["O", 0.515, 0.1481, 0.5084], ["O", 0.9948, 0.022, 0.4966], ["O", 0.8347, 0.5464, 0.4244], ["O", 0.8323, 0.2671, 0.2716], ["O", 0.9562, 0.3972, 0.6577], ["O", 0.5339, 0.7799, 0.9165], ["Al", 0.0033, 0.7055, 0.0403], ["Al", 0.7102, 0.2917, 0.3633], ["O", 0.7035, 0.1378, 0.3607], ["O", 0.2561, 0.2521, 0.2268], ["Al", 0.8964, 0.346, 0.1583], ["Ge", 0.4651, 0.2699, 0.5787], ["Ge", 0.0724, 0.6849, 0.777], ["Ge", 0.2454, 0.5916, 0.049], ["O", 0.7231, 0.3377, 0.5205], ["O", 0.3304, 0.2113, 0.5862], ["O", 0.6818, 0.4347, 0.3054], ["O", 0.8624, 0.6829, 0.0464]]}, "structure_after_r2scan": {"lattice_angstrom": [[11.971, 0.076, 0.111], [0.076, 11.895, -0.026], [0.111, -0.026, 11.797]], "sites_fractional": [["Ge", 0.698, 0.268, 0.6704], ["Al", 0.0919, 0.9702, 0.0797], ["Al", 0.2182, 0.9032, 0.4159], ["Al", 0.7217, 0.998, 0.0287], ["Ge", 0.7902, 0.8371, 0.5406], ["O", 0.4589, 0.6527, 0.5801], ["O", 0.7402, 0.8715, 0.096], ["O", 0.9314, 0.0364, 0.2659], ["Ge", 0.4822, 0.8825, 0.8252], ["O", 0.0752, 0.2411, 0.4018], ["O", 0.7878, 0.0253, 0.8868], ["O", 0.9065, 0.7437, 0.5388], ["Ge", 0.945, 0.643, 0.4425], ["O", 0.3892, 0.9575, 0.9212], ["O", 0.7418, 0.3334, 0.7939], ["O", 0.3238, 0.9121, 0.3101], ["O", 0.2363, 0.9942, 0.7196], ["O", 0.0516, 0.8275, 0.1329], ["O", 0.4555, 0.4051, 0.5104], ["Al", 0.5478, 0.131, 0.3613], ["O", 0.074, 0.182, 0.6403], ["Ge", 0.4662, 0.8811, 0.2894], ["Al", 0.7334, 0.4923, 0.5267], ["Ge", 0.7415, 0.7281, 0.1083], ["O", 0.9858, 0.6713, 0.3046], ["O", 0.2671, 0.5081, 0.9312], ["Ge", 0.8908, 0.5098, 0.7335], ["O", 0.7353, 0.1307, 0.6661], ["O", 0.2779, 0.5601, 0.4897], ["Al", 0.0867, 0.1333, 0.5029], ["O", 0.0027, 0.0016, 0.7908], ["Ge", 0.5575, 0.6908, 0.4746], ["Ge", 0.1551, 0.482, 0.4902], ["O", 0.041, 0.3198, 0.1691], ["O", 0.5542, 0.2997, 0.691], ["O", 0.7526, 0.1038, 0.1236], ["O", 0.2834, 0.4881, 0.1537], ["Ge", 0.7803, 0.542, 0.2743], ["O", 0.9388, 0.2162, 0.8522], ["Ge", 0.1052, 0.7368, 0.246], ["O", 0.1602, 0.9306, 0.9534], ["Ge", 0.2917, 0.104, 0.2282], ["O", 0.8229, 0.8941, 0.4049], ["Ge", 0.808, 0.1153, 0.2523], ["Ge", 0.2367, 0.4757, 0.794], ["O", 0.2307, 0.6816, 0.3059], ["O", 0.1227, 0.8123, 0.733], ["O", 0.3551, 0.6881, 0.057], ["O", 0.363, 0.4644, 0.7124], ["Ge", 0.2916, 0.5427, 0.2896], ["Ge", 0.1276, 0.3007, 0.2796], ["O", 0.5807, 0.9642, 0.7588], ["O", 0.1177, 0.6321, 0.121], ["O", 0.0405, 0.5646, 0.5161], ["O", 0.1762, 0.443, 0.343], ["O", 0.7944, 0.9085, 0.6638], ["Ge", 0.9305, 0.0751, 0.8961], ["O", 0.8256, 0.3127, 0.0368], ["O", 0.3912, 0.8138, 0.732], ["O", 0.9447, 0.6447, 0.7353], ["O", 0.9743, 0.0457, 0.0314], ["O", 0.1729, 0.0329, 0.1864], ["O", 0.5603, 0.2861, 0.3448], ["O", 0.501, 0.7522, 0.3545], ["O", 0.0869, 0.8633, 0.3514], ["O", 0.4299, 0.5216, 0.3205], ["O", 0.5555, 0.9887, 0.3156], ["O", 0.2111, 0.0511, 0.4642], ["Ge", 0.1336, 0.9394, 0.8113], ["Ge", 0.3879, 0.5267, 0.5812], ["Ge", 0.3541, 0.0942, 0.5], ["O", 0.155, 0.3547, 0.8037], ["O", 0.2388, 0.8193, 0.5323], ["O", 0.7483, 0.6818, 0.2562], ["O", 0.4027, 0.9676, 0.5537], ["O", 0.8822, 0.4855, 0.1913], ["O", 0.0855, 0.682, 0.921], ["Al", 0.5352, 0.4349, 0.3691], ["Ge", 0.0815, 0.3176, 0.6814], ["Ge", 0.3077, 0.888, 0.6395], ["Ge", 0.8492, 0.3277, 0.8951], ["O", 0.3846, 0.1259, 0.3526], ["O", 0.4006, 0.0931, 0.1294], ["O", 0.4751, 0.8617, 0.1348], ["O", 0.17, 0.5818, 0.7179], ["O", 0.9002, 0.4641, 0.874], ["O", 0.5869, 0.0312, 0.9965], ["O", 0.6151, 0.6622, 0.0838], ["O", 0.6113, 0.5493, 0.4603], ["O", 0.7689, 0.5307, 0.6593], ["O", 0.6646, 0.7639, 0.5333], ["Ge", 0.9567, 0.949, 0.3819], ["Al", 0.7176, 0.0059, 0.7445], ["Al", 0.4938, 0.7314, 0.0415], ["Ge", 0.4602, 0.9896, 0.0436], ["O", 0.1781, 0.375, 0.5802], ["O", 0.5159, 0.1501, 0.5104], ["O", 0.9929, 0.0242, 0.497], ["O", 0.8336, 0.5446, 0.4222], ["O", 0.8346, 0.2655, 0.2719], ["O", 0.9577, 0.3952, 0.6602], ["O", 0.5366, 0.7798, 0.9107], ["Al", 0.0081, 0.7057, 0.0418], ["Al", 0.7116, 0.291, 0.3642], ["O", 0.7057, 0.1366, 0.364], ["O", 0.2545, 0.2478, 0.231], ["Al", 0.8988, 0.3448, 0.1573], ["Ge", 0.4639, 0.2706, 0.5834], ["Ge", 0.0768, 0.6831, 0.7765], ["Ge", 0.2518, 0.5898, 0.052], ["O", 0.7222, 0.3395, 0.5223], ["O", 0.3303, 0.2124, 0.5922], ["O", 0.6825, 0.4348, 0.305], ["O", 0.8676, 0.6848, 0.0447]]}, "run_times": ["r²SCAN and HSE06 on the channel's crystal in our DFT code (4 atoms): 11 s on 16 vCPUs (Intel Xeon).", "melt, quench and vibrations of the glass with PET-MAD, 6 runs (114 atoms): 1,152 to 2,386 s each on 4 vCPUs (AMD EPYC, Intel Xeon).", "r²SCAN relaxation of the glass in our DFT code, 6 runs (114 atoms): 178 to 1,010 s each on 16 vCPUs (Intel Xeon).", "levels of the glass in our DFT code, once with HSE06 and twice with dielectric-dependent PBE0, 6 runs (114 atoms): 486 to 1,150 s each on 16 vCPUs (AMD EPYC, Intel Xeon).", "melt and quench of the insulator on the channel with PET-MAD, 10 runs (291 atoms): 1,001 to 6,511 s each on 16 vCPUs (AMD EPYC, Intel Xeon).", "r²SCAN relaxation of the stack in our DFT code, 10 runs (381 atoms): 354 to 952 s each on 16 vCPUs (AMD EPYC, Intel Xeon)."]}